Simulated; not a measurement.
{"formula": "MgH4S2I2", "space_group": "Cmm2", "property": "lattice thermal conductivity", "of": {"temperature_K": 600}, "method": {"name": "the phonons' Boltzmann equation with three-phonon, four-phonon and isotope scattering, and wave-like tunnelling between branches, on forces from r²SCAN+rVV10", "program": "The DFT code, phono3py 4.13 and FourPhonon 1.3, with our own scripts for the force constants", "known_error": "In our tests near 300 K, some in PBEsol, crystals that were too anharmonic for this method or had imaginary modes came out at 0.3 to 4 times the measured value."}, "notes": ["The crystal is taken as perfectly ordered, and any mixing of its elements on one kind of site, as in a solid solution, would usually lower the conductivity, and greatly if their masses differ widely.", "Wavevectors q are in the reciprocal axes of the conventional cell.", "The values leave out spin–orbit coupling.", "The remaining notes are on the crystal's structure and ground state.", "The gap in r²SCAN+rVV10 is typically 20 to 30% too narrow, by our tests.", "With spin–orbit coupling a gap in r²SCAN+rVV10 is usually too narrow, so it needn't be nearer the real one than the gap without."], "caution": "Some of these results are doubtful; see the notes after them.", "structure": {"cell": {"a": 9.049, "b": 10.057, "c": 4.113}, "sites": [["Mg", "2a", 0, 0, 0], ["H", "8f", 0.1732, 0.4024, 0.1466], ["S", "4d", 0.2891, 0, 0.9356], ["I", "4e", 0, 0.2041, 0.4909]], "relaxed_in": "r²SCAN+rVV10", "starting_structure": "a guess, made by putting other elements into another crystal's structure, and relaxing or resizing it with learned potentials"}, "values": {"conductivity_W_per_m_K": null}, "ground_state": {"method": "r²SCAN+rVV10", "program": "dft", "energy_above_hull_meV_per_atom": 0, "magnetic_order": "none"}, "notes_on_the_results": {"notes": ["The conductivity isn't settled, since the calculation gives its phonons a mean width of 70.2% of their frequencies, counting none as over 100%, which is too wide for the method, whose limit is 8%. That width may be the method's error, since the crystal has stiff bonds, with phonons up to 2578 cm⁻¹, and where such bonds swing, as in a molecular ion, this method can overstate four-phonon scattering. Without four-phonon scattering, whose calculated rates are unsure once they are so high, the mean width would be 5.5%. The fitted force constants give no imaginary phonon.", "Much of the heat would pass by tunnelling between modes, which this method overestimates in a crystal of weakly bound layers, chains or molecules. The solution itself came to 0.99 W/(m K), as a mean over directions. That and the figures below may be far off, and count as no values. In our tests, crystals that were too anharmonic mostly came out at 0.4 to 0.9 times their measured conductivities, but CuI at 4 times. The force constants were fitted to the forces in 158 randomly displaced supercells, with Born charges found by perturbation theory with r²SCAN.", "By direction, the solution came to 0.33 W/(m K) along a, 1.49 along b and 1.15 along c. The lowest isn't settled, since much of it is tunnelling between modes, which this method overestimates across weakly bound layers or chains. The middle principal value, 1.15, may be too high, since 81% of it is tunnelling between modes, which this method overestimates across weakly bound chains or molecules.", "The heat capacity is 1.61 MJ/(m³ K). In displacements as large as classical thermal motion's, the cubic forces are 30% of the harmonic ones. The strongest bonds set that figure, which says little of a loosely held atom. Over all the modes, most of which carry little heat, the phonons' widths are on average 70.2% of their frequencies, and would be 5.5% without four-phonon scattering. Four-phonon collisions make 68% of the scattering of those that carry the heat.", "Half of the heat is carried by phonons below 31 cm⁻¹, and nine tenths below 76, in a spectrum that reaches 2578 and whose widest gap runs from 1182 to 2558. Half is carried by free paths of over 2.0 nm, in modes that hold 0.98% of the heat capacity. Half is carried by phonons that are faster than 1.6 km/s, and half by those that live longer than 1.0 ps. These medians follow whichever modes still carry the heat, so more scattering can raise them.", "By frequency, in steps of 20 cm⁻¹ from zero, the shares of the heat are 26, 35, 21, 10, 3 and 1%, with 5% above 120. By branch, counted from the lowest at each wavevector, the first 6 carry 21, 17, 30, 21, 3 and 1%, and the other 21 together 7%.", "These are the 8 modes with the largest shares of the heat on this mesh of 1,050 wavevectors, each with its number of equivalent wavevectors, its frequency, speed and lifetime, and their joint share: branch 3 at q = (0, 0, 1/15), ×2, 19 cm⁻¹, 3.5 km/s, 7.7 ps, 5.7%; branch 3 at q = (1/7, 0, 1/15), ×4, 21 cm⁻¹, 3.1 km/s, 4.8 ps, 4.8%; branch 2 at q = (1/7, 0, 1/15), ×4, 14 cm⁻¹, 1.9 km/s, 4.9 ps, 1.9%; branch 3 at q = (0, 1/5, 1/15), ×4, 26 cm⁻¹, 3.0 km/s, 1.5 ps, 1.6%; branch 3 at q = (1/7, 1/5, 1/15), ×8, 28 cm⁻¹, 2.6 km/s, 1.1 ps, 1.6%; branch 3 at q = (2/7, 0, 1/15), ×4, 29 cm⁻¹, 2.1 km/s, 3.6 ps, 1.4%; branch 1 at q = (0, 0, 1/15), ×2, 7 cm⁻¹, 1.3 km/s, 13 ps, 1.4%; branch 2 at q = (0, 0, 1/15), ×2, 10 cm⁻¹, 1.8 km/s, 6.4 ps, 1.3%. The modes nearest Γ also stand for the longer waves that the mesh misses, so their shares, and those of the lowest frequencies, depend on the mesh. The four-phonon rates are sampled at random, so the lifetime and share of a mode that is scattered mostly that way can be far off.", "It would be 50% higher without four-phonon scattering, the same with one isotope of each element, and the same by relaxation times, which treat every collision as resisting the flow. Tunnelling between modes gives 88% of it, or 0.87 W/(m K), which is left out of the shares of the heat above. In grains of 100 nm, whose walls scatter every phonon, it is 0.98 W/(m K), or 99% as much. That includes 0.87 W/(m K) of tunnelling, which was calculated again with the walls' scattering added to the modes' widths. Of the heat in those grains, tunnelling aside, half is carried below 34 cm⁻¹ and nine tenths below 77, and the lowest three branches carry 67%. Tunnelling isn't calculated again for the mean values without four-phonon scattering and with one isotope of each element, but is held at 0.87 W/(m K).", "By the fitted force constants, the lowest optical mode at Γ is 36 cm⁻¹, moving the atoms mostly along a, with 84% of its kinetic energy on I and 16% on S; and the lowest mode of the waves that double the cell, at q = (1/2, 1/2, 0), is 26 cm⁻¹, with 80% of its kinetic energy on I and 13% on S. Under 40 cm⁻¹ the fit can be off by tens of cm⁻¹, and can hide a weak instability. A mode can be low because its atoms are heavy, so these shares needn't show which atom is held most loosely.", "At 600 K its phonons are strongly damped. Heat then also shifts their frequencies, which is left out, and can change the value by a third or more. The widths and the four-phonon share may be too high, and the conductivity too low, since the crystal has stiff bonds, with phonons up to 2578 cm⁻¹, and where such bonds swing, as in a molecular ion, this method can overstate four-phonon scattering. Hydrogen's zero-point motion is large, and its effect on the force constants is left out. In our test, r²SCAN gave LiH 1.5 times its measured conductivity, and NaH 3 times a pressed pellet's.", "A separate calculation of its harmonic spectrum, by frozen waves, found no imaginary mode at its own wavevectors.", "The remaining notes are on the crystal's structure and ground state.", "The crystal's relaxation began in space group P1 with 9 atoms in the primitive cell, and ended within 0.03 Å of the higher symmetry of space group Cmm2."]}, "run_times": {"this_property": ["Drawing of randomly displaced supercells: 1 s on 4 vCPUs (Intel Xeon).", "r²SCAN+rVV10 single point, 98 runs: from 8 s (27 atoms, 4 k-points) to 29 s (45 atoms, 4 k-points) on 4 vCPUs (Intel Xeon), summing to 26 min.", "r²SCAN+rVV10 single point, 64 runs: from 5 s (36 atoms, 2×2×2 k-mesh) to 15 s (45 atoms, 6 k-points) on 16 vCPUs, summing to 9.4 min.", "r²SCAN DFPT permittivity and Born charges with their ground state (9 atoms, 54 k-points, further k-points of its own for the field's response): 34 s on 16 vCPUs (Intel Xeon).", "phono3py and FourPhonon, phonon Boltzmann transport with three-phonon scattering and randomly sampled four-phonon processes, after a fit of force constants to given forces (9 atoms, 1,050 three-phonon q-points): 3.7 min on 16 vCPUs (Intel Xeon).", "Together these used 5.4 vCPU-hours."]}}